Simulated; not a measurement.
{"formula": "Mg2CoRuGe2", "space_group": "Ibam", "property": "orbital make-up of the electronic states", "method": {"name": "r²SCAN, with Löwdin's projections of the states", "program": "our DFT code", "known_error": "In our tests on 61 crystals, our DFT code and VASP agreed within 0.05 eV on a centre and 1 point on a share nine times in ten, but another choice of orbitals often changes a share by 10 to 60% of itself, and typically moves a centre by 0.1 eV, or by 0.3 for an early metal's d and 0.7 for a metal's p."}, "notes": ["Our DFT code projects the states on free atoms' orbitals, made orthogonal by Löwdin's method, and our own script averages over energy, so counts and shares are approximate.", "A shell's centre is the mean energy of the middle 80% of its filled states, over all its element's atoms, and its marks are the means around their 10% and 90% points. Its count includes its share of the bonds, so a formally empty shell has one too.", "Energies are from the Fermi level, and states are counted down to −12 eV, or −17 for Ge 4s and Ge 4p. A shell may have gaps between its marks, so its centre is a mean and needn't be a level. Weight in a distant band can pull a mark far out, and the centre too.", "Densities of states are of both spins, and are converged to about 5%, except beside narrow peaks and in dips. Those at the Fermi level are averaged over about 0.1 eV, so beside a steep edge they take in its tail.", "The rest of the states lies in shells that aren't named, such as most elements' outer s, or in no orbital, as between the atoms. Most metals' empty p shells aren't projected on, so their neighbours' counts and shares take in part of that weight.", "The remaining notes are on the crystal's structure and ground state.", "r²SCAN puts the magnetic metals Cr, Fe and Co too low in energy beside many of their compounds, so one that has been made can seem unstable, most of all where that element is among its competing phases.", "r²SCAN can give a metal moments that are too large, or that the real one lacks, and can choose the wrong order."], "structure": {"cell": {"a": 5.678, "b": 11.891, "c": 5.821}, "sites": [["Mg", "8j", 0.2489, 0.1569, 0], ["Co", "4a", 0, 0, 0.25], ["Ru", "4b", 0.5, 0, 0.25], ["Ge", "8j", 0.2403, 0.8892, 0]], "relaxed_in": "r²SCAN", "starting_structure": "a calculated one from the Alexandria database"}, "values": {"filled_shells": {"Co 3d": {"electrons_per_atom": 8.1, "centre_eV": -1.74, "lower_mark_eV": -3.6, "upper_mark_eV": -0.7}, "Ru 4d": {"electrons_per_atom": 7.7, "centre_eV": -2.55, "lower_mark_eV": -5.1, "upper_mark_eV": -0.8}, "Ge 4s": {"electrons_per_atom": 1.5, "centre_eV": -9.27, "lower_mark_eV": -10.5, "upper_mark_eV": -4.9}, "Ge 4p": {"electrons_per_atom": 3.4, "centre_eV": -3.52, "lower_mark_eV": -5.5, "upper_mark_eV": -1.2}}, "states_at_the_fermi_level_per_eV_per_atom": 0.3, "mean_states_per_eV_per_atom_in_ranges_from_the_fermi_level": {"−1.5 to 0 eV": 0.89, "−0.3 to 0 eV": 0.28, "0 to 0.3 eV": 0.39, "0 to 1.5 eV": 0.45}, "shares_at_the_fermi_level_percent": {"Ge 4p": 31, "Co 3d": 31, "Ru 4d": 22, "Ge 4s": 1, "the rest": 15}, "states_at_the_fermi_level_per_eV_per_atom_of_its_element": {"Co 3d": 0.55, "Ru 4d": 0.39, "Ge 4s": 0.013, "Ge 4p": 0.28}}, "ground_state": {"method": "r²SCAN", "program": "our DFT code", "energy_above_hull_meV_per_atom": 2, "magnetic_order": "antiferromagnetic"}, "notes_on_the_results": {"notes": ["Within 1.5 eV of the Fermi level the density of states, per eV and atom and averaged over about 0.1 eV, is highest (1.46) at −1.35 eV. It stays above half of that from −1.73 to −0.63 eV, which reaches beyond those 1.5 eV. Within 1.5 eV of the Fermi level it is lowest (0.27) at −0.15 eV."]}, "run_times": {"this_property": ["Our DFT code, r²SCAN single point with density of states (24 atoms, 7×7×7 k-mesh, 13×13×13 k-mesh for the density of states, spin-polarised): 6.6 min on 16 vCPUs (AMD EPYC)."]}}